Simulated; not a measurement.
{"formula": "RaCuO2", "space_group": "Cmcm", "property": "refractive index and optical absorption", "method": {"name": "r²SCAN by independent particles, moved to HSE06's gap, without excitons, local fields, phonons or spin–orbit coupling", "program": "dft", "known_error": "We have no test on magnets, and in our tests on 54 other crystals with direct gaps over 1.2 eV, it missed the refractive index measured below the gap by 3% on average."}, "notes": ["The onsets share the error of HSE06's gap. In our tests on nine magnetic oxides of copper, HSE06's gap was always wider than the measured one, by 1.4 eV on average.", "The remaining notes are on the crystal's structure and ground state.", "Nearly all the compounds of Ra from which the hull is built are copies of like elements' compounds, so a missing competing phase is likelier than usual.", "r²SCAN can choose the wrong magnetic order, or give one to a crystal that really has none."], "caution": "Some of these results are doubtful; see the notes after them.", "structure": {"cell": {"a": 4.151, "b": 16.72, "c": 4.071}, "sites": [["Ra", "4c", 0, 0.1624, 0.25], ["Cu", "4c", 0, 0.4396, 0.25], ["O", "4c", 0, 0.3269, 0.25], ["O", "4c", 0, 0.5512, 0.25]], "relaxed_in": "r²SCAN", "starting_structure": "a guess, made by putting other elements into another crystal's structure, with its cell estimated from like compounds, by learned potentials and a fit to DFT's volumes"}, "values": {"refractive_index_at_long_wavelengths": 2.21, "electronic_permittivity": 5.03, "refractive_index_at_589_nm": 2.38, "refractive_index_at_589_nm_by_polarisation": {"along a": 1.9, "along b": 2.09, "along c": 3.16}, "birefringence_at_long_wavelengths": 0.867, "birefringence_at_589_nm": 1.26, "abbe_number": 7.4, "onset_of_direct_absorption_at_1_per_μm_eV": 3.14, "onset_above_band_gap_eV": 0.34, "onset_of_direct_absorption_at_10_per_μm_eV": 3.17, "direct_absorption_at_589_nm_per_μm": 0, "efficiency_of_an_ideal_solar_cell_0.5_μm_thick_by_direct_absorption_percent": 2.8}, "ground_state": {"method": "r²SCAN", "program": "dft", "energy_above_hull_meV_per_atom": 0, "magnetic_order": "antiferromagnetic"}, "notes_on_the_results": {"notes": ["Every transition is moved up by 2.18 eV, which makes the least direct gap 3.14 eV, as in HSE06. The band gap in HSE06 is 2.80 eV, and without phonons nothing is absorbed between the two.", "The transition across r²SCAN's least direct gap is forbidden or nearly so: its Kane energy 2|p|²/m is under 0.01 eV. The first transition at that point whose mean Kane energy is 1 eV or more lies 0.30 eV higher. But absorption is strong just above that gap, so the transition across the least direct gap doesn't describe the edge.", "Some polarisation reaches 1 per μm at 3.14 eV, and each has done so by 3.38 eV. But they don't all reach it at once until 4.17 eV. By axis, it is first reached at 3.15 eV along a, 3.34 eV along b and 3.14 eV along c.", "Up to 10 eV, the mean ε₂, smoothed by 0.1 eV, has peaks of 16 at 3.5 eV, 3.9 at 5.8 eV and 3.1 at 7.0 eV.", "The mean indices, the absorption, its onsets and the efficiency are from n and k averaged over the three principal polarisations, whose permittivities are the eigenvalues of the complex tensor. The electronic permittivity is the mean of those eigenvalues in the static limit, and so needn't be the mean index squared.", "Sunlight (AM1.5G) offers 3.1 mA/cm² above the band gap of 2.80 eV, of which a film 500 nm thick on a mirror, with no reflection at its front, absorbs 1.2 by direct transitions. With only the radiative loss of a perfect absorber with that gap, a film's efficiency would be 2.8%. With so indirect a gap a real film also absorbs with a phonon's help, as silicon does, and could be far more efficient. That is as uncertain as the absorption near the edge.", "The shift exceeds the gap that it corrects, so the strength of the absorption near the edge is uncertain. Where that absorption is strong, the index is uncertain too, even at long wavelengths. In a magnet one shift for all transitions is crude, and those within an ion's own shell, which colour many such crystals, are missing. Its magnetic order, with its orbitals, has less symmetry than the given structure, and so adds to any difference between polarisations. Domains, or warmth, would average that part out.", "The order of its spins splits polarisations that the given structure makes alike, so the spread of the onsets is unsure, and the birefringence may owe something to that order.", "The remaining notes are on the crystal's structure and ground state.", "Without a U, the gap in r²SCAN of a compound with moments on an open d shell can be several times too narrow."]}, "run_times": {"this_property": ["HSE06 single point with band energies (16 atoms, 30 k-points, bands at 5 k-points, spin-polarised): 60 s on 32 vCPUs (Intel Xeon).", "r²SCAN single point with independent-particle optics, 2 runs (16 atoms, 150 k-points, spin-polarised): 66 s (1 k-point for the optics, 42 empty bands) and 30 min (77 empty bands, k·p interpolation between the k-points) on 16 vCPUs (Intel Xeon).", "Together these used 8.8 vCPU-hours."]}}